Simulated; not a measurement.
{"formula": "MgAg2Al", "space_group": "P4/mmm", "property": "electric field gradients and quadrupole couplings", "method": {"name": "r²SCAN", "program": "dft", "known_error": "In our tests on 74 crystals, 83 quadrupole couplings of various elements lay typically 10% from the measured ones, and within 25% four times in five, though small ones can be far off."}, "notes": ["The gradients are for atoms at rest. Vzz is the tensor's principal value of largest size. A coupling is the size of eQVzz/h, for the isotope's tabulated quadrupole moment Q (Stone, IAEA, INDC(NDS)-0833, 2021)."], "caution": "Some of these results are doubtful; see the notes after them.", "values": {"sites": {"Mg": {"Vzz_1e21_V_per_m2": -0.5, "asymmetry": 0.0, "isotope": "25Mg", "quadrupole_coupling_size_MHz": 2.41, "highest_NQR_line_MHz": 0.723}, "Ag": {"Vzz_1e21_V_per_m2": -2.04, "asymmetry": 0.44}, "Al": {"Vzz_1e21_V_per_m2": 1.17, "asymmetry": 0.0, "Vzz_axis": "along c", "isotope": "27Al", "quadrupole_coupling_size_MHz": 4.15, "highest_NQR_line_MHz": 1.25}}}, "structure": {"cell": {"a": 4.495, "c": 3.331}, "sites": [["Mg", "1a", 0, 0, 0], ["Ag", "2e", 0, 0.5, 0.5], ["Al", "1c", 0.5, 0.5, 0]], "relaxed_in": "r²SCAN", "starting_structure": "a calculated one from the Open Quantum Materials Database"}, "ground_state": {"method": "r²SCAN", "program": "dft", "energy_above_hull_meV_per_atom": 28, "magnetic_order": "none"}, "notes_on_the_results": {"notes": ["By Löwdin's projections, Al's p orbital along the axis of Vzz holds 0.83 electrons, and the two across it 1.08 each on average. These counts move charge from anions to cations, so they compare only between sites with like neighbours, and to about 0.03 electron. In our tests such counts followed large changes of a gradient, but not always those of about 10%.", "At Mg and Ag, a coarser mesh of k-points may change the gradient by up to a quarter, or by 0.04 × 10²¹ V/m² where it is small.", "The remaining notes are on the crystal's structure and ground state.", "The crystal lies 28 meV per atom above another structure of this formula, one from the Materials Project in space group Fm-3m."]}, "run_times": {"this_property": ["r²SCAN single point with electric field gradients (4 atoms, 14,994 k-points): 11 s on 16 vCPUs (AMD EPYC).", "r²SCAN single point with electric field gradients (4 atoms, 5,508 k-points): 24 s on 4 vCPUs (Intel Xeon).", "r²SCAN single point (4 atoms, 3,146 k-points): 22 s on 4 vCPUs (Intel Xeon).", "Together these used 6.0 vCPU-minutes."]}}